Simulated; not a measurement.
{"formula": "CsInAl2Cl8", "space_group": "R-3", "property": "electric field gradients and quadrupole couplings", "method": {"name": "r²SCAN+rVV10", "program": "dft", "known_error": "In our tests on 74 crystals, 83 quadrupole couplings of various elements lay typically 10% from the measured ones, and within 25% four times in five, though small ones can be far off."}, "notes": ["The gradients are for atoms at rest. Vzz is the tensor's principal value of largest size. A coupling is the size of eQVzz/h, for the isotope's tabulated quadrupole moment Q (Stone, IAEA, INDC(NDS)-0833, 2021). A site's number counts its element's sites in the structure's order.", "Spin–orbit coupling is left out, which can move the gradients at and beside In. In our tests it moved some heavy elements' by next to nothing, and Bi's in Bi₂Se₃ by over half.", "The remaining notes are on the crystal's structure and ground state.", "The gap of a halide in r²SCAN+rVV10 is typically 25 to 35% too narrow, by our tests."], "structure": {"cell": {"a": 6.695, "c": 27.836}, "sites": [["Cs", "3a", 0, 0, 0], ["In", "3b", 0, 0, 0.5], ["Al", "6c", 0, 0, 0.2559], ["Cl", "6c", 0, 0, 0.333], ["Cl", "18f", 0.0047, 0.4011, 0.4367]], "relaxed_in": "r²SCAN+rVV10", "starting_structure": "a calculated one from the Alexandria database"}, "values": {"sites": {"Cs": {"Vzz_1e21_V_per_m2": -4.54, "asymmetry": 0.0, "isotope": "133Cs", "quadrupole_coupling_size_MHz": 0.377, "highest_NQR_line_MHz": 0.081}, "In": {"Vzz_1e21_V_per_m2": 0.28, "asymmetry": 0.0, "isotope": "115In", "quadrupole_coupling_size_MHz": 5.15, "highest_NQR_line_MHz": 0.859}, "Al": {"Vzz_1e21_V_per_m2": -0.148, "asymmetry": 0.0, "isotope": "27Al", "quadrupole_coupling_size_MHz": 0.526, "highest_NQR_line_MHz": 0.158}, "Cl1": {"Vzz_1e21_V_per_m2": 11.2, "asymmetry": 0.0, "Vzz_axis": "along c (towards a neighbouring Al)", "isotope": "35Cl", "quadrupole_coupling_size_MHz": 22.2, "highest_NQR_line_MHz": 11.1}, "Cl2": {"Vzz_1e21_V_per_m2": 10.9, "asymmetry": 0.27, "Vzz_axis": "towards a neighbouring Al", "isotope": "35Cl", "quadrupole_coupling_size_MHz": 21.6, "highest_NQR_line_MHz": 10.9}}}, "ground_state": {"method": "r²SCAN+rVV10", "program": "dft", "energy_above_hull_meV_per_atom": 10, "magnetic_order": "none"}, "notes_on_the_results": {"notes": ["By Löwdin's projections, Cl1's p orbital along the axis of Vzz holds 1.70 electrons, and the two across it 1.88 each on average; Cl2's p orbital along the axis of Vzz holds 1.69 electrons, and the two across it 1.88 each on average. These counts move charge from anions to cations, so they compare only between sites with like neighbours, and to about 0.03 electron. In our tests an imbalance of under 0.2 electron followed the gradient poorly."]}, "run_times": {"this_property": ["r²SCAN+rVV10 single point with electric field gradients (12 atoms, 108 k-points): 28 s on 4 vCPUs (Intel Xeon).", "r²SCAN+rVV10 single point (12 atoms, 108 k-points): 39 s on 4 vCPUs (Intel Xeon).", "Together these used 4.5 vCPU-minutes."]}}